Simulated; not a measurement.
{"title": "Electromigration: the electrons' wind on Ca as it jumps into a vacancy of CaSi", "method": "Plane-wave PAW DFT, at 570 eV with a Fermi–Dirac smearing of 0.1 eV and no spin–orbit coupling, in a cell of 128 sites at the cold lattice. r²SCAN relaxed this named jump's ends, from shaken starts, and its path, by a nudged elastic band of five images that also tried three routes to the side, and searched its start and top for lower electronic states. Other routes through the crystal weren't searched here. On a spline through that band, and with no further relaxation, 11 images (half of them by symmetry) gave self-consistent Hamiltonians on 3×3×3 k-points, which the program projected on s, p and d orbitals on 2×2×2. The highest energy is that of a parabola through the top three. The wind is from our own script, and not from that program. It sets each Hamiltonian into the infinite crystal, solves for the scattered waves at the Fermi level (broadened by 0.06 eV) to all orders, fills them as a current would with one relaxation time for all, and sums their work on the atom and its yielding neighbours. Between images it interpolates the Hamiltonians by a cubic, and takes more points of that wherever the force peaks. PBEsol, RPBE and LAK take the same path, scaled to each one's own volume of the crystal, and start from the same spin state. This is a jump in the bulk, whereas atoms in a thin line mostly move along its boundaries and faces. LAK's energies aren't given.", "our tests": "From cells of 64 sites to ones of 108 or 125, r²SCAN's K changed by 1 to 11% for the own atoms of Al, Cu and Mo, by 9 µΩ·cm (over half of a value near zero) for Rh's, and by 40% for Ni in NiAl. From about 100 sites to twice as many, it changed by 7% for that jump and by 4% for one of Al in CuAl2. Twice as many images changed it by 2% or less for Mn in Cu and Nb in Al3Nb, by 3 and 12 µΩ·cm (17% and nearly all, of values near zero) for Ir in IrAl and Rh in RhSi, and by 6 to 48% for Co in Cu, Rh, Ir, W and Co2Si, whose electronic state seems to switch on the way. A band of 11 images changed it by at most 5% in five crooked jumps, and twice the broadening raised Mo's by 11%. On unrelaxed jumps in PBEsol, a rough second route through the program's own linear response gave the force at the top within about 15% in Cu and Al and 35% in Mo. The single relaxation time is untested, and matters most where electrons and holes nearly cancel.", "lab check": "This method missed its lab check. Against 14 firmly measured effective charges times resistivities, nearly all in noble or simple metals, the main method had the wrong sign in 1 (sodium, whose cold cell distorted), and erred by a factor of 1.7 on average, with a wrong sign counted as tenfold. Against 14 less certain ones it had the wrong sign in 4, and the factor was 3.3. In transition metals its sign was wrong in 3 of 4. Most measurements include the direct force, and laboratories differ severalfold. We found none for Ru, Mo, Rh, Ir, W or a compound.", "host": {"formula": "CaSi", "structure": "CrB type", "space group": "Cmcm (63)", "a, b and c in r²SCAN, Å": [4.542, 10.705, 3.899]}, "jump": {"sites": "from the Ca site to another", "length, Å": 3.55, "in units of a, b and c": [0.0, 0.28, -0.5], "its path, in r²SCAN": "With its copies this jump leads only along chains. By itself it then carries matter only that way, so K along the jump needn't be that of the drift."}, "result": {"about": "K is the current's work over the whole jump, divided by the jump's length, the charge e and the current density. It's negative where the atom is pushed along the electrons' flow, towards the anode, and K over the metal's resistivity is the wind's part of this jump's effective charge Z*. The field's direct force isn't in it. An element's measured Z* combines all the jumps that carry it through the crystal, and a solute's also has the flow of vacancies around it.", "the wind's coefficient K, in µΩ·cm, for a current along the jump": {"r²SCAN": 66, "PBEsol": 16, "RPBE": 46, "LAK": 95}, "K with the Fermi level 0.05 eV lower and higher, in r²SCAN": [75, 55], "direction": "The direction is uncertain, as a value lies within 20 µΩ·cm of zero or changes sign with the Fermi level.", "K for other currents, over the jump's length in their direction, in r²SCAN": {"along b": 138, "along c": -100}, "the size of its mean force at 10 MA/cm², in r²SCAN, eV/µm": 0.066, "the highest energy over the start, with no current, eV": {"r²SCAN": 1.24, "PBEsol": 1.18, "RPBE": 1.11}, "rates": {"about": "The common logarithm of (kT/h) exp(−E/kT), per second, for this jump once the vacancy is there, with the highest energy as E. The prefactor is assumed, so it may be a power of ten or two off. In our tests, larger cells changed such barriers by up to 7%, or by up to about 2.5 powers of ten at 105 °C.", "105 °C": {"r²SCAN": -3.6, "PBEsol": -2.8, "RPBE": -1.9}, "400 °C": {"r²SCAN": 3.9, "PBEsol": 4.3, "RPBE": 4.8}}}, "along the path, in r²SCAN": {"the atom's progress along the jump at each image, Å": [0.14, 0.42, 0.73, 1.08, 1.43, 1.77, 2.12, 2.47, 2.81, 3.13, 3.41], "energy at each image, eV": [0.0, 0.11, 0.39, 0.77, 1.11, 1.24, 1.11, 0.77, 0.39, 0.11, 0.0], "K in each stretch between images, µΩ·cm": [61, 83, 104, 81, 30, 30, 81, 104, 83, 61], "its nearest atoms in r²SCAN, Å": {"at the start": ["2 Si at 3.06", "4 Si at 3.11", "1 Si at 3.22", "1 Ca at 3.46"], "at the top": ["4 Si at 2.82", "2 Ca at 3.31"]}, "the whole defect's resistivity, µΩ·cm per at.%": {"by our script, with Ziman's formula, along the jump": {"at the start": 48.4, "at the middle image": 71.1}, "at the start, as a mean over directions": {"by that formula": 41.4, "by the program's own solver, in r²SCAN": 33.5}}}, "series": ["The electrons' wind on the host atoms in conductors for wiring"], "structures, in r²SCAN": {"crystal": {"primitive vectors, Å": [[0.0, 0.0, -3.899], [-4.5422, 0.0, 0.0], [-2.2711, 5.3524, 0.0]], "atoms, Å": ["Ca -2.2711 3.8699 -2.9242", "Ca -4.5422 1.4825 -0.9747", "Si -2.2711 0.7349 -2.9242", "Si -4.5422 4.6175 -0.9747"], "supercell, in primitive vectors": [[4, 0, 0], [-2, -1, -2], [-2, 3, -2]]}, "the jump's two sites, Å": [[-2.2711, 3.8699, -2.9242], [-2.2711, 6.8349, -4.8737]], "the atom and its nearest at the start, from its first site": ["Ca 0 0.114 -0.075", "Si -2.332 0.753 -1.95", "Si 2.331 0.753 -1.95", "Si -2.283 0.734 1.947", "Si 2.311 2.195 0.005", "Si -2.311 2.195 0.005", "Si 2.283 0.734 1.947", "Si 0 -3.106 -0.004", "Ca 0 2.953 1.909", "Ca 0 0.114 -3.824", "Ca 2.275 -2.364 -1.95", "Ca -2.274 -2.364 -1.95", "Ca -2.274 -2.384 1.948", "Ca 2.274 -2.384 1.949", "Ca 0 -0.003 3.887", "Ca -4.563 -0.005 -0.002", "Ca 4.563 -0.005 -0.002", "Si 2.311 2.195 -3.905", "Si -2.312 2.195 -3.905", "Si 0 -3.106 -3.896"], "the atom and its nearest at the top, from its first site": ["Ca 0 1.482 -0.975", "Si 2.522 0.721 -1.979", "Si 2.523 2.244 0.029", "Si -2.522 2.244 0.029", "Si -2.523 0.721 -1.979", "Ca 0 2.97 1.98", "Ca 0 -0.005 -3.93", "Si -2.296 0.776 1.938", "Si 2.296 2.189 -3.888", "Si -2.298 2.189 -3.888", "Si 2.297 0.776 1.939", "Ca 2.232 5.313 -0.041", "Ca -2.232 -2.348 -1.909", "Ca 2.232 -2.348 -1.909", "Ca -2.232 5.313 -0.041", "Si -0.001 -3.206 -0.009", "Si 0.001 6.171 -1.94", "Ca -4.618 2.977 -1.966", "Ca -4.618 -0.012 0.016", "Ca 4.618 -0.012 0.016", "Ca 4.618 2.977 -1.966"]}, "run_times": ["r²SCAN relaxation of the perfect crystal (4 atoms): 26 s on 8 vCPUs (AMD EPYC).", "r²SCAN relaxations and nudged elastic band in the DFT code (127 atoms): 4,458 s on 16 vCPUs (Intel Xeon 6975P-C).", "r²SCAN single points along a jump, with their models in local orbitals, in the DFT code (127 atoms): 4,614 s on 32 vCPUs (AMD EPYC 9755).", "PBEsol stresses of the perfect crystal, for its volume, in the DFT code (4 atoms): 43 s on 8 vCPUs (AMD EPYC).", "PBEsol single points along a jump, with their models in local orbitals, in the DFT code (127 atoms): 4,391 s on 32 vCPUs (AMD EPYC 9755).", "RPBE stresses of the perfect crystal, for its volume, in the DFT code (4 atoms): 46 s on 8 vCPUs (AMD EPYC).", "RPBE single points along a jump, with their models in local orbitals, in the DFT code (127 atoms): 2,097 s on 32 vCPUs (Intel Xeon).", "LAK stresses of the perfect crystal, for its volume, in the DFT code (4 atoms): 44 s on 8 vCPUs (AMD EPYC).", "LAK single points along a jump, with their models in local orbitals, in the DFT code (127 atoms): 7,051 s on 32 vCPUs (Intel Xeon).", "r²SCAN residual resistivity in the DFT code (127 atoms): 442 s on 16 vCPUs (AMD EPYC 9755)."]}